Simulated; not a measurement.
{"series": "infrared bands: dissociative adsorption, as the site's atoms change (reaction: SiH₂Cl₂(g) → SiH₂Cl* + Cl*; crystal: Si; face: (001)-2×1; cover of the other sites: H; site: the two atoms of one dimer)", "what_changes": "the site's atoms", "about": "These values are gathered from the members' own records, and the series may have further members that aren't given here. A pair of members is compared in the methods that have both. The methods disagree on it if two put it in opposite orders, each by more than any stated margin, and it's otherwise too close to tell if one is within that margin. Signs are counted likewise. A percentage is null where the mean size is within the margin. Agreement between methods doesn't show that they're right.", "quantities": [{"quantity": "the harmonic wavenumber of the mean M–H stretch of MH₂, after the step, in cm⁻¹", "methods_and_checks": ["Plane-wave PAW DFT on slabs in VASP 6.6.1, with each method's force constants at its own minimum, for the atoms around the named group alone. In the quantity's name, M stands for an added group's central atom, A for one of the face's own atoms other than C, N, O or a chalcogen, and Hal for a halogen. A mean is over r²SCAN+rVV10's modes of that motion, by our code's assignment, whatever their phase or intensity, so neither it nor a highest mode need be where a member's band peaks. The other methods' modes are matched to those. Anharmonicity, which these values lack, lowers a stretch of H by about 4%, or more if it's hydrogen-bonded. Against 31 measured bands of groups on semiconductors, r²SCAN+rVV10's wavenumbers (with anharmonicity for stretches of H, and otherwise harmonic) are a median 0.6% off, or 12 cm⁻¹, with 12 too high. 30 are within 6%, and the worst is 7% off. Of 23 differences of 20 cm⁻¹ or more between like bands, 23 have the right sign, and their median error is 30%. That passed our marks, which were a median of 2.5%, nine in ten within 6%, four signs in five, and differences to 50%."], "members": [{"member": "at the two atoms of one dimer (bare Si and bare C)", "note": "Here it's the mean Si–H stretch of SiH₂ on C and Cl. Its own record lists a doubt.", "r²SCAN+rVV10": 2178.0, "rev-vdW-DF2": 2105.0, "PBEsol": 2096.0}, {"member": "at the two atoms of one dimer (bare Si and bare Ge)", "note": "Here it's the mean Si–H stretch of SiH₂ on Cl and Ge.", "r²SCAN+rVV10": 2204.0, "rev-vdW-DF2": 2131.0, "PBEsol": 2138.0}, {"member": "at the two atoms of one dimer (bare Si and bare Si)", "note": "Here it's the mean Si–H stretch of SiH₂ on Cl and Si.", "r²SCAN+rVV10": 2209.0, "rev-vdW-DF2": 2138.0, "PBEsol": 2139.0}, {"member": "at the two atoms of one dimer (bare Si and bare Sn)", "note": "Here it's the mean Si–H stretch of SiH₂ on Cl and Sn.", "r²SCAN+rVV10": 2215.0, "rev-vdW-DF2": 2142.0, "PBEsol": 2144.0}], "agreement": {"margin": 10.0, "all methods": {"on_each_member's_sign": {"agree": 4, "disagree": 0}, "on_each_pair's_order": {"agree": 3, "disagree": 0, "too_close_to_tell": 3}}, "rev-vdW-DF2 against r²SCAN+rVV10": {"on_each_member's_sign": {"agree": 4, "disagree": 0}, "on_each_pair's_order": {"agree": 4, "disagree": 0, "too_close_to_tell": 2}, "mean_difference": -72.5, "mean_absolute_difference_as_percent_of_the_mean_size": 3.3, "mean_absolute_difference_in_changes_between_members_as_percent_of_their_mean_size": 5.2}, "PBEsol against r²SCAN+rVV10": {"on_each_member's_sign": {"agree": 4, "disagree": 0}, "on_each_pair's_order": {"agree": 3, "disagree": 0, "too_close_to_tell": 3}, "mean_difference": -72.2, "mean_absolute_difference_as_percent_of_the_mean_size": 3.3, "mean_absolute_difference_in_changes_between_members_as_percent_of_their_mean_size": 42.2}}}, {"quantity": "the harmonic wavenumber of the mean scissor of MH₂, after the step, in cm⁻¹", "methods_and_checks": ["Plane-wave PAW DFT on slabs in VASP 6.6.1, with each method's force constants at its own minimum, for the atoms around the named group alone. In the quantity's name, M stands for an added group's central atom, A for one of the face's own atoms other than C, N, O or a chalcogen, and Hal for a halogen. A mean is over r²SCAN+rVV10's modes of that motion, by our code's assignment, whatever their phase or intensity, so neither it nor a highest mode need be where a member's band peaks. The other methods' modes are matched to those. Anharmonicity, which these values lack, lowers a stretch of H by about 4%, or more if it's hydrogen-bonded. Against 31 measured bands of groups on semiconductors, r²SCAN+rVV10's wavenumbers (with anharmonicity for stretches of H, and otherwise harmonic) are a median 0.6% off, or 12 cm⁻¹, with 12 too high. 30 are within 6%, and the worst is 7% off. Of 23 differences of 20 cm⁻¹ or more between like bands, 23 have the right sign, and their median error is 30%. That passed our marks, which were a median of 2.5%, nine in ten within 6%, four signs in five, and differences to 50%."], "members": [{"member": "at the two atoms of one dimer (bare Si and bare C)", "note": "Here it's the mean scissor of SiH₂ on C and Cl. Its own record lists a doubt.", "r²SCAN+rVV10": 951.0, "rev-vdW-DF2": 914.0, "PBEsol": 882.0}, {"member": "at the two atoms of one dimer (bare Si and bare Ge)", "note": "Here it's the mean scissor of SiH₂ on Cl and Ge.", "r²SCAN+rVV10": 925.0, "rev-vdW-DF2": 893.0, "PBEsol": 872.0}, {"member": "at the two atoms of one dimer (bare Si and bare Si)", "note": "Here it's the mean scissor of SiH₂ on Cl and Si.", "r²SCAN+rVV10": 927.0, "rev-vdW-DF2": 895.0, "PBEsol": 876.0}, {"member": "at the two atoms of one dimer (bare Si and bare Sn)", "note": "Here it's the mean scissor of SiH₂ on Cl and Sn.", "r²SCAN+rVV10": 929.0, "rev-vdW-DF2": 896.0, "PBEsol": 878.0}], "agreement": {"margin": 10.0, "all methods": {"on_each_member's_sign": {"agree": 4, "disagree": 0}, "on_each_pair's_order": {"agree": 0, "disagree": 0, "too_close_to_tell": 6}}, "rev-vdW-DF2 against r²SCAN+rVV10": {"on_each_member's_sign": {"agree": 4, "disagree": 0}, "on_each_pair's_order": {"agree": 3, "disagree": 0, "too_close_to_tell": 3}, "mean_difference": -33.5, "mean_absolute_difference_as_percent_of_the_mean_size": 3.6, "mean_absolute_difference_in_changes_between_members_as_percent_of_their_mean_size": 20.0}, "PBEsol against r²SCAN+rVV10": {"on_each_member's_sign": {"agree": 4, "disagree": 0}, "on_each_pair's_order": {"agree": 0, "disagree": 0, "too_close_to_tell": 6}, "mean_difference": -56.0, "mean_absolute_difference_as_percent_of_the_mean_size": 6.0, "mean_absolute_difference_in_changes_between_members_as_percent_of_their_mean_size": 70.0}}}, {"quantity": "the harmonic wavenumber of the highest heavy-atom stretch of Hal on A, after the step, in cm⁻¹", "methods_and_checks": ["Plane-wave PAW DFT on slabs in VASP 6.6.1, with each method's force constants at its own minimum, for the atoms around the named group alone. In the quantity's name, M stands for an added group's central atom, A for one of the face's own atoms other than C, N, O or a chalcogen, and Hal for a halogen. A mean is over r²SCAN+rVV10's modes of that motion, by our code's assignment, whatever their phase or intensity, so neither it nor a highest mode need be where a member's band peaks. The other methods' modes are matched to those. Anharmonicity, which these values lack, lowers a stretch of H by about 4%, or more if it's hydrogen-bonded. Against 31 measured bands of groups on semiconductors, r²SCAN+rVV10's wavenumbers (with anharmonicity for stretches of H, and otherwise harmonic) are a median 0.6% off, or 12 cm⁻¹, with 12 too high. 30 are within 6%, and the worst is 7% off. Of 23 differences of 20 cm⁻¹ or more between like bands, 23 have the right sign, and their median error is 30%. That passed our marks, which were a median of 2.5%, nine in ten within 6%, four signs in five, and differences to 50%."], "members": [{"member": "at the two atoms of one dimer (bare Si and bare C)", "note": "Here it's the highest heavy-atom stretch of Cl on Si. Its own record lists a doubt.", "r²SCAN+rVV10": 512.0, "rev-vdW-DF2": 491.0, "PBEsol": 506.0}, {"member": "at the two atoms of one dimer (bare Si and bare Ge)", "note": "Here it's the highest heavy-atom stretch of Cl on Si.", "r²SCAN+rVV10": 522.0, "rev-vdW-DF2": 500.0, "PBEsol": 515.0}, {"member": "at the two atoms of one dimer (bare Si and bare Si)", "note": "Here it's the highest heavy-atom stretch of Cl on Si.", "r²SCAN+rVV10": 526.0, "rev-vdW-DF2": 503.0, "PBEsol": 516.0}, {"member": "at the two atoms of one dimer (bare Si and bare Sn)", "note": "Here it's the highest heavy-atom stretch of Cl on Si.", "r²SCAN+rVV10": 518.0, "rev-vdW-DF2": 496.0, "PBEsol": 511.0}], "agreement": {"margin": 10.0, "all methods": {"on_each_member's_sign": {"agree": 4, "disagree": 0}, "on_each_pair's_order": {"agree": 0, "disagree": 0, "too_close_to_tell": 6}}, "rev-vdW-DF2 against r²SCAN+rVV10": {"on_each_member's_sign": {"agree": 4, "disagree": 0}, "on_each_pair's_order": {"agree": 1, "disagree": 0, "too_close_to_tell": 5}, "mean_difference": -22.0, "mean_absolute_difference_as_percent_of_the_mean_size": 4.2, "mean_absolute_difference_in_changes_between_members_as_percent_of_their_mean_size": null}, "PBEsol against r²SCAN+rVV10": {"on_each_member's_sign": {"agree": 4, "disagree": 0}, "on_each_pair's_order": {"agree": 0, "disagree": 0, "too_close_to_tell": 6}, "mean_difference": -7.5, "mean_absolute_difference_as_percent_of_the_mean_size": 1.4, "mean_absolute_difference_in_changes_between_members_as_percent_of_their_mean_size": null}}}, {"quantity": "the harmonic wavenumber of the highest heavy-atom stretch of Hal on M, after the step, in cm⁻¹", "methods_and_checks": ["Plane-wave PAW DFT on slabs in VASP 6.6.1, with each method's force constants at its own minimum, for the atoms around the named group alone. In the quantity's name, M stands for an added group's central atom, A for one of the face's own atoms other than C, N, O or a chalcogen, and Hal for a halogen. A mean is over r²SCAN+rVV10's modes of that motion, by our code's assignment, whatever their phase or intensity, so neither it nor a highest mode need be where a member's band peaks. The other methods' modes are matched to those. Anharmonicity, which these values lack, lowers a stretch of H by about 4%, or more if it's hydrogen-bonded. Against 31 measured bands of groups on semiconductors, r²SCAN+rVV10's wavenumbers (with anharmonicity for stretches of H, and otherwise harmonic) are a median 0.6% off, or 12 cm⁻¹, with 12 too high. 30 are within 6%, and the worst is 7% off. Of 23 differences of 20 cm⁻¹ or more between like bands, 23 have the right sign, and their median error is 30%. That passed our marks, which were a median of 2.5%, nine in ten within 6%, four signs in five, and differences to 50%."], "members": [{"member": "at the two atoms of one dimer (bare Si and bare Ge)", "note": "Here it's the highest heavy-atom stretch of Cl on Si.", "r²SCAN+rVV10": 548.0, "rev-vdW-DF2": 526.0, "PBEsol": 540.0}, {"member": "at the two atoms of one dimer (bare Si and bare Si)", "note": "Here it's the highest heavy-atom stretch of Cl on Si.", "r²SCAN+rVV10": 542.0, "rev-vdW-DF2": 520.0, "PBEsol": 534.0}, {"member": "at the two atoms of one dimer (bare Si and bare Sn)", "note": "Here it's the highest heavy-atom stretch of Cl on Si.", "r²SCAN+rVV10": 534.0, "rev-vdW-DF2": 512.0, "PBEsol": 529.0}], "agreement": {"margin": 10.0, "all methods": {"on_each_member's_sign": {"agree": 3, "disagree": 0}, "on_each_pair's_order": {"agree": 1, "disagree": 0, "too_close_to_tell": 2}}, "rev-vdW-DF2 against r²SCAN+rVV10": {"on_each_member's_sign": {"agree": 3, "disagree": 0}, "on_each_pair's_order": {"agree": 1, "disagree": 0, "too_close_to_tell": 2}, "mean_difference": -22.0, "mean_absolute_difference_as_percent_of_the_mean_size": 4.1, "mean_absolute_difference_in_changes_between_members_as_percent_of_their_mean_size": null}, "PBEsol against r²SCAN+rVV10": {"on_each_member's_sign": {"agree": 3, "disagree": 0}, "on_each_pair's_order": {"agree": 1, "disagree": 0, "too_close_to_tell": 2}, "mean_difference": -7.0, "mean_absolute_difference_as_percent_of_the_mean_size": 1.3, "mean_absolute_difference_in_changes_between_members_as_percent_of_their_mean_size": null}}}]}